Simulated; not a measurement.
{"formula": "Nb2FeNiSn2", "space_group": "I-42d", "property": "effective masses", "method": {"name": "r²SCAN without spin–orbit coupling or phonons, as the bare bands' conductivity masses, averaged over each edge's carriers at 300 K", "program": "The DFT code and BoltzTraP2 26.3.1", "known_error": "We have no test on the edges of a gap that may lie between d levels, whose masses depend strongly on the functional."}, "notes": ["A carrier's mass is the harmonic mean over directions.", "The distance to the next band is the least at one k-point, among the states within 0.1 eV of the edge.", "Spin–orbit coupling on its heavy atoms can change the masses markedly.", "Coordinates of k are in the reciprocal axes of the conventional cell.", "The remaining notes are on the crystal's structure and ground state.", "In an intermetallic compound, boride, carbide or silicide of a transition metal, the gap in r²SCAN can be too wide as well as too narrow."], "structure": {"cell": {"a": 5.955, "c": 11.897}, "sites": [["Nb", "8d", 0.2378, 0.25, 0.125], ["Fe", "4a", 0, 0, 0], ["Ni", "4b", 0, 0, 0.5], ["Sn", "8d", 0.745, 0.25, 0.125]], "relaxed_in": "r²SCAN", "starting_structure": "a calculated one from the Open Quantum Materials Database"}, "values": {"electron_mass_mₑ": 0.89, "electron_masses_by_direction_mₑ": {"in the ab plane": 0.77, "along c": 1.3}, "electron_density_of_states_mass_mₑ": 1.4, "effective_density_of_conduction_states_at_300_K_per_cm3": 4.1e+19, "conduction_bottom_at": "near k = (0, 0, 0.78)", "distance_to_the_next_conduction_band_eV": 0.0, "hole_mass_mₑ": 1.7, "hole_masses_by_direction_mₑ": {"in the ab plane": 1.2, "along c": 10}, "hole_density_of_states_mass_mₑ": 6.2, "effective_density_of_valence_states_at_300_K_per_cm3": 3.9e+20, "valence_top_at": "near k = (0.47, 0.47, 0.59)", "distance_to_the_next_valence_band_eV": 0.0}, "ground_state": {"method": "r²SCAN", "program": "dft", "energy_above_hull_meV_per_atom": 0, "magnetic_order": "none"}, "run_times": {"this_property": ["r²SCAN single point with band energies, 3 runs (12 atoms, 147 k-points): from 17 s (bands at 18 k-points) to 40 s (bands at 30 k-points) on 4 vCPUs (AMD EPYC), summing to 83 s.", "r²SCAN single point with band energies, 4 runs (12 atoms, 147 k-points): from 24 s (bands at 189 k-points) to 38 s (bands at 320 k-points) on 16 vCPUs (AMD EPYC), summing to 2.0 min.", "BoltzTraP2, band interpolation and Boltzmann transport (12 atoms, 8 bands, 443 irreducible k-points): 18 s on 4 vCPUs (AMD EPYC).", "Together these used 39 vCPU-minutes."]}}